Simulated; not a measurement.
{"formula": "K2Hg3Te2", "space_group": "C2/m", "property": "refractive index and optical absorption", "method": {"name": "r²SCAN with spin–orbit coupling, by independent particles, with the shift that would give HSE06's gap without the coupling, and without excitons, local fields or phonons", "program": "dft", "known_error": "In our tests it missed 15 measured gaps of compounds of Tl, Pb or Bi by 0.4 eV on average, mostly too low, and eight refractive indices were 4% too high."}, "notes": ["Each transition is smeared by 0.1 eV, which limits how well an onset is placed.", "The remaining notes are on the crystal's structure and ground state.", "The ground state's two gaps alone don't show whether spin–orbit coupling has inverted the bands.", "With spin–orbit coupling a gap in r²SCAN+rVV10 is usually too narrow, unless the bands are inverted, so it needn't be nearer the real one than the gap without."], "caution": "The crystal's structure or ground state is in some doubt; see the notes after the results.", "structure": {"cell": {"a": 11.849, "b": 5.094, "c": 7.322, "beta": 97.36}, "sites": [["K", "4i", 0.378, 0, 0.2283], ["Hg", "2a", 0, 0, 0], ["Hg", "4i", 0.1048, 0, 0.4406], ["Te", "4i", 0.3195, 0, 0.7304]], "relaxed_in": "r²SCAN+rVV10", "starting_structure": "a calculated one from the Alexandria database"}, "values": {"refractive_index_at_long_wavelengths": 3.56, "electronic_permittivity": 12.7, "refractive_index_at_589_nm": 3.82, "refractive_index_at_589_nm_by_polarisation": {"at 35° from a": 2.97, "along b": 3.77, "at 43° from c": 4.58}, "birefringence_at_long_wavelengths": 0.232, "birefringence_at_589_nm": 1.607, "abbe_number": null, "onset_of_direct_absorption_at_1_per_μm_eV": 0.58, "onset_above_band_gap_eV": 0.21, "onset_of_direct_absorption_at_10_per_μm_eV": 1.4, "direct_absorption_at_589_nm_per_μm": 28, "efficiency_of_an_ideal_solar_cell_0.5_μm_thick_by_direct_absorption_percent": 7.9}, "ground_state": {"method": "r²SCAN+rVV10", "program": "dft", "energy_above_hull_meV_per_atom": 45, "magnetic_order": "none"}, "notes_on_the_results": {"notes": ["Every transition is moved up by 0.17 eV, which without the coupling would make the least direct gap 0.54 eV, as in HSE06. The coupling narrows r²SCAN's least direct gap by 0.17 eV, to 0.20 eV, which the shift makes 0.37 eV. The band gap is taken as 0.37 eV too, since the change in r²SCAN's would leave the one in HSE06 at 0.38 eV, above that direct gap.", "Some polarisation reaches 1 per μm at 0.37 eV, and at 0.61 eV all of them do, a spread of 0.24 eV. The first polarisation lies at 6° from c and the last along b, 90° apart. In between, the strongest absorption falls back to 0.74 per μm, at 0.48 eV.", "Up to 7 eV, the mean ε₂, smoothed by 0.1 eV, has a peak of 13 at 2.6 eV.", "Light of 589 nm lies above the direct gap, so the index there is the real part of a complex one, which we haven't tested and which can change fast with the wavelength. The mean index doesn't rise from 656 nm to 486, where it is 3.78 and 3.55, so it has no Abbe number.", "Sunlight (AM1.5G) offers 67.3 mA/cm² above the band gap of 0.37 eV, of which a film 500 nm thick on a mirror, with no reflection at its front, absorbs 64.0. With only the radiative loss of a perfect absorber with that gap, a film's efficiency would be 7.9%.", "Without the coupling, by the same functional and shift, absorption would reach 1 per μm at 0.71 eV, which is 0.17 eV above its band gap of 0.54 eV; the spread between polarisations would be 0.31 eV; at 589 nm the absorption would be 20 per μm and the index 3.81; a film's efficiency would be 15.1%.", "The onsets share the error of HSE06's gap. In our tests on 27 semiconductors to which it gave under 1 eV, HSE06 missed the measured gap by 0.2 eV on average.", "The remaining notes are on the crystal's structure and ground state.", "In r²SCAN+rVV10, a gap as narrow as this crystal's is often half the real one, or less."]}, "run_times": {"this_property": ["r²SCAN single point, 2 runs (7 atoms): 7 s (50 k-points) and 18 s (200 k-points) on 4 vCPUs (Intel Xeon).", "r²SCAN single point with band energies (7 atoms, 120 k-points, bands at 164 k-points): 10 s on 16 vCPUs (Intel Xeon).", "r²SCAN single point with band energies, 2 runs (7 atoms, 120 k-points): 14 s (bands at 15 k-points) and 15 s (bands at 11 k-points) on 4 vCPUs (Intel Xeon).", "HSE06 single point with band energies (7 atoms, 72 k-points, bands at 4 k-points): 25 s on 16 vCPUs (Intel Xeon).", "r²SCAN+SOC single point with band energies (7 atoms, 72 k-points, with a search for the band edges over many further k-points): 16 s on 16 vCPUs (Intel Xeon).", "r²SCAN+SOC ground state and band symmetries (7 atoms, 144 k-points): 60 s on 16 vCPUs (Intel Xeon).", "r²SCAN+SOC single point with independent-particle optics (7 atoms, 240 k-points, 1,920-point k-mesh for the optics, 188 bands): 7.2 min on 16 vCPUs (Intel Xeon).", "r²SCAN single point with independent-particle optics (7 atoms, 240 k-points, 1,920-point k-mesh for the optics, 94 bands): 33 s on 16 vCPUs (AMD EPYC).", "r²SCAN single point with independent-particle optics (7 atoms, 162 k-points, 94 bands, k·p interpolation between the k-points): 91 s on 4 vCPUs (Intel Xeon).", "Together these used 2.7 vCPU-hours."]}}